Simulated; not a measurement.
{"material": "amorphous Si₅₅P₂₃Al₂₂ oxide", "nominal_atomic_percent": {"Al": 7.32, "O": 66.72, "P": 7.65, "Si": 18.3}, "how_its_cells_were_made": "The learned potential PET-MAD-S 1.6 cooled 6 melts of about 98 atoms (starting temperature 4100 to 4300 K) at 90 to 95 K/ps, with its pressure corrected to DFT's, to 45% of their starting temperature, and then to 300 K in a few ps. VASP, in r²SCAN+rVV10 without spin, then relaxed each glass's atoms and volume at 0 K. Springs kept the hot anions from pairing. So fast a quench leaves more disorder than a real glass has, and the composition may really crystallise or unmix.", "cell": "Number 1 of 6. One cell's values scatter about the glass's.", "atoms_in_the_cell": {"Al": 7, "O": 64, "P": 7, "Si": 18}, "structure": {"method": "A learned potential's quench, last relaxed in r²SCAN+rVV10 by our DFT code.", "cubic_cell_side_angstrom": 10.97, "positions_angstrom": {"Al": [[8.87, 9.13, 5.3], [7.45, 5.45, 8.31], [2.04, 3.67, 6.94], [6.94, 4.22, 0.03], [0.82, 10.06, 4.42], [9.95, 1.03, 5.19], [8.4, 7.09, 10.81]], "O": [[3.26, 1.52, 3.92], [1.58, 0.01, 0.58], [1.6, 3.23, 2.83], [0.84, 0.62, 9.14], [7.03, 1.57, 2.51], [1.21, 5.95, 2.79], [7.94, 6.92, 7.55], [9.81, 1.99, 8.8], [5.86, 5.08, 7.79], [1.68, 10.15, 5.94], [5.38, 3.53, 10.57], [6.16, 0.05, 7.17], [0.97, 8.33, 4.08], [9.43, 5.29, 3.39], [7.21, 9.8, 5.26], [5.02, 5.23, 5.44], [0.49, 2.31, 0.1], [1.73, 3.06, 5.4], [8.91, 2.17, 4.31], [3.22, 0.76, 7.2], [3.53, 9.23, 7.39], [7.39, 1.89, 8.33], [10.92, 1.17, 6.74], [1.17, 2.81, 8.19], [3.17, 7.64, 9.45], [8.49, 4.04, 8.02], [2.51, 10.24, 2.95], [3.98, 6.6, 7.18], [5.24, 1.07, 9.52], [5.69, 6.08, 3.12], [10.58, 4.41, 9.88], [1.5, 4.53, 0.6], [6.56, 3.63, 4.03], [3.73, 4.06, 7.23], [8.98, 8.13, 9.46], [8.85, 7.8, 4.23], [7.52, 8.37, 0.54], [10.35, 6.24, 5.65], [3.55, 4.92, 2.18], [8.14, 3.04, 10.34], [9.47, 6.38, 0.96], [7.6, 5.73, 5.11], [10.19, 3.89, 1.4], [4.73, 1.56, 1.14], [6.5, 1.28, 5.04], [10.05, 10.27, 4.72], [7.35, 10.39, 9.44], [10.37, 6.75, 8.12], [4.54, 6.91, 0.75], [1.37, 8.39, 1.54], [3.58, 9.35, 0.57], [3.32, 7.4, 3.04], [1.29, 5.16, 7.1], [2.98, 2.01, 10.3], [0.65, 1.01, 4.14], [1.53, 7.64, 7.13], [8.51, 0.6, 6.37], [9.38, 8.83, 7.01], [7.41, 5.72, 10.05], [5.12, 10.76, 2.99], [6.48, 10.65, 0.8], [7.62, 4.56, 1.58], [4.01, 10.29, 5.23], [5.48, 8.75, 9.99]], "P": [[7.11, 0.18, 5.95], [0.15, 3.85, 0.15], [4.63, 5.22, 6.93], [0.24, 1.64, 8.12], [9.16, 7.72, 8.02], [3.07, 10.45, 6.5], [8.49, 2.81, 8.9]], "Si": [[5.87, 0.67, 1.86], [0.43, 6.42, 6.89], [1.67, 7.5, 2.92], [1.96, 4.64, 2.17], [9.13, 5.08, 1.82], [2.25, 9.74, 1.37], [1.78, 2.21, 4.09], [7.36, 2.24, 3.95], [6.5, 0.57, 8.69], [6.29, 5.18, 4.36], [6.76, 9.5, 10.7], [4.17, 8.11, 10.67], [9.09, 6.28, 4.6], [2.98, 7.76, 7.82], [4.59, 2.12, 10.6], [4.32, 6.36, 2.28], [3.76, 0.01, 3.78], [1.58, 1.25, 10.52]]}}, "density": {"method": "The volume that VASP's r²SCAN+rVV10 gave after the learned potential's quench.", "known_error": "It was 4% from the measured density (root mean square) in 45 oxide glasses and dense films.", "g_per_cm3": 2.43}, "thermal_conductivity": {"method": "Calculated by the harmonic theory of Allen and Feldman, in r²SCAN+rVV10 without spin, by our plane-wave PAW DFT code. That relaxed the cell's atoms again at its volume, to 0.003 eV/Å, and found its force constants by perturbation theory, at 500 eV and Γ. They were interpolated to 4×4×4 wavevectors, with the long-ranged forces of the Born charges. A mode's diffusivity sums its couplings to the others by the heat flux, and we gave that sum's delta function a Gaussian's standard deviation of 1.6 meV, which is four spacings of the lower half of the modes. The modes have Bose–Einstein statistics, and the structure is frozen at every temperature. Anharmonicity, the long free paths of sound waves, any electrons' heat and a film's interfaces are left out.", "known_error": "It usually reads low, and it failed its check on films. For about 55 bulk oxide glasses at room temperature, it gave a median 0.8 of the measured value, and 0.65 to 1.1 for eight in ten. About a quarter of those were measured as diffusivities, which we multiplied by our own heat capacities. For 19 oxide and nitride films the median was 0.8 too, but that range was 0.5 to 1.6, and it predicted the changes between one laboratory's films no better than assuming none. In–Zn and In–Ga–Zn oxides read 0.45 to 0.75, and no oxide of Hf or Zr could be checked. Other temperatures are nearly unchecked, and the cold values can be much lower still, as Si₃N₄'s was at 100 K.", "at_300_k_w_per_m_k": 0.898, "along_x_y_and_z_at_300_k_w_per_m_k": [0.838, 0.963, 0.894], "by_temperature_w_per_m_k": {"100 K": 0.434, "150 K": 0.611, "200 K": 0.736, "250 K": 0.828, "300 K": 0.898, "400 K": 0.996, "500 K": 1.06, "600 K": 1.1}}, "dielectric_response": {"method": "Perturbation theory in r²SCAN+rVV10 by our DFT code, on a shifted 2×2×2 mesh, with the ions' part from the harmonic modes at Γ. One soft mode can dominate that part in a cell.", "known_error": "These weren't themselves checked against measurements. In 356 oxide cells both constants were a median 2% above those of a method in VASP, whose static constant erred by about 25% against measured oxides. That one was 1.6 to 1.8 times too high for five of nine films with much La or Zr, and only 0.4 to 0.6 of the four highest measured constants, those of Nb₂O₅, SrTa₂O₆, LaLuO₃ and a bismuth borate.", "electronic_dielectric_constant": 2.27, "static_dielectric_constant": 4.41, "mean_born_charges_e": {"Al": 2.75, "O": -1.6, "P": 3.49, "Si": 3.27}}, "run_times": ["r²SCAN+rVV10 relaxation, perturbation theory with a field and Allen–Feldman sums in our DFT code (96 atoms): 338 s on 16 vCPUs (AMD EPYC)."]}